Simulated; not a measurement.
{"fragment": "SiOH", "formula": "SiHO", "face": "Mo(321)", "about": "Part of a network of reactions for the thermal atomic layer deposition of Mo on itself. The slab was cut from the crystal at rev-vdW-DF2's lattice (a = 3.149 Å), and is 8.2 Å thick, with its lowest 45% of atoms held. It has narrow (110) terraces, between close-packed steps. In rev-vdW-DF2's tests of this slab with Cl, CO and an adatom, a finer k-mesh than the energies' moved an energy of adsorption by up to 0.02 eV (0.9%), a wider cell (where the site was the same) by 0.010 eV (0.5%), and more held layers by 0.007 eV (0.4%), where the percentages are of those energies' mean size.", "method": "Plane-wave PAW DFT. rev-vdW-DF2 made the structures and vibrations, from starts that learned potentials proposed, and r²SCAN+rVV10, optB88-vdW and RPBE are single points on those structures. optB88-vdW is close kin to rev-vdW-DF2, so their agreement shows little, and RPBE has no dispersion, so it binds large fragments too weakly. A star marks what is adsorbed. Each fragment is alone in its cell on a clean face, where a film that grows is crowded and rough. Energies are electronic, with no zero-point energy unless they say so. The slab is Mo66, with its lowest 30 atoms held, in a cell of 1.11 nm² by 25 Å, with a dipole correction. Its k-mesh is 2×2 shifted for structures and 3×3 for energies, which are extrapolated from a Gaussian smearing of 0.2 eV. Each energy had a search for lower electronic states. rev-vdW-DF2's also tested for a magnet, and the other methods have spin only where it found one. Free molecules and solids were relaxed in rev-vdW-DF2 too, in cells and meshes of their own, and each method has one cutoff for them and the slab. Atoms count as bonded within 1.22 times the sum of their covalent radii plus 0.1 Å, and hollows of different stacking aren't told apart. Wavenumbers are with the slab held still, so by the reduced mass the stretch of a bond to one of its atoms is too low, by up to about half where that atom is much the lighter.", "search": "The learned potential PET-MAD relaxed 40 starts, which were made by docking it at random sites. It then tried 16 changes to the lowest. Another learned potential relaxed 96 more starts. DFT relaxed 5 of the proposed structures.", "known_errors": ["Against 9 binding energies of H, O and small molecules on Ru, Rh and Ir, derived from measurements, the mean absolute error was 0.33 eV (29% of the mean size) in rev-vdW-DF2, 0.49 (43%) in r²SCAN+rVV10, 0.33 (29%) in optB88-vdW and 0.29 (25%) in RPBE. In rev-vdW-DF2, all of them were too strong. RPBE's error is mostly that of NH₃ and two alkanes, which it binds too weakly or not at all. In rev-vdW-DF2, 7 differences between them of over 0.2 eV (0.61 on average) were 25% off, and 100% had the right sign. So rev-vdW-DF2 missed our pass mark (0.2 eV and 25%, with differences under 50% off and 85% right in sign). Trends between faces are barely tested. No measured case had a halogen, a precursor or a large ligand, or was on Mo or a compound.", "A random 75 early fragments were searched again, about three times as hard and from another seed. In rev-vdW-DF2 that found a state over 0.1 eV lower (3% of a mean formation energy) in 6 of them, by at most 0.8 eV. The larger ones among them had had about 50 to 65 starts on PET-MAD, where later ones have 112."], "first_starts_that_became_something_else_on_PET-MAD": {"OH* + Si*": 4}, "formation_energy_eV": {"reaction": "H2O(g) + SiH4(g) → SiOH* + 2.5 H2(g)", "rev-vdW-DF2": -2.64, "r²SCAN+rVV10": -2.84, "optB88-vdW": -2.51, "RPBE": -1.97, "range": "0.87 eV, 35% of their mean size (0.33 eV without RPBE)", "signs": "agree"}, "in_rev-vdW-DF2": {"bonded": "O to 1 Mo; Si to 5 Mo", "bonds_to_the_slab_Å": {"O1–Mo(s)": [2.35], "Si3–Mo(s)": [2.44, 2.46, 2.73, 2.77, 2.94]}, "own_bonds_Å": {"O1–H2": 0.98, "O1–Si3": 1.76}, "bader_charge_e": -0.49, "bader_charges_e": {"O1": -1.37, "H2": 0.57, "Si3": 0.31}, "work_function_eV": {"clean": 4.45, "with_it": 4.19}, "d_band_centre_of_the_bonded_atoms_when_clean_eV": -0.21, "largest_move_of_a_slab_atom_Å": 0.13, "wavenumbers_cm-1": "107 160 182 255 279 500 645 815 3587", "poses_and_their_eV_above_it_on_the_structures_mesh": [["O to 1 Mo; Si to 5 Mo", 0.0], ["Si to 6 Mo", 0.0], ["Si to 6 Mo", 0.04], ["O to 1 Mo; Si to 6 Mo", 0.21]], "structure_Å": "O1 0.00 0.00 1.91; H2 0.68 -0.33 2.53; Si3 0.59 1.06 0.63; Mo(s) -0.46 -1.41 0.09; Mo(s) -0.56 1.30 -1.54; Mo(s) 1.50 -0.59 -1.40; Mo(s) 2.49 1.84 -0.70; Mo(s) 0.43 3.69 -0.66"}, "run_times": ["a search for a fragment's poses with the learned potential PET-MAD (69 atoms): 106 s on 16 vCPUs (AMD EPYC).", "relaxations with a learned potential, and not DFT (69 atoms): 19 s on one shared H100.", "rev-vdW-DF2 relaxation of a slab, 6 runs (66 to 69 atoms): 29 to 203 s each on 16 vCPUs (AMD EPYC, Intel Xeon).", "rev-vdW-DF2 single point on a slab, with a search for lower electronic states, 4 runs (66 to 69 atoms): 16 to 508 s each on 16 vCPUs (AMD EPYC).", "r²SCAN+rVV10 single point on a slab, with a search for lower electronic states, 2 runs (66 to 69 atoms): 117 to 333 s each on 16 vCPUs (AMD EPYC, Intel Xeon).", "optB88-vdW single point on a slab, with a search for lower electronic states, 2 runs (66 to 69 atoms): 36 to 172 s each on 16 vCPUs (AMD EPYC, Intel Xeon).", "RPBE single point on a slab, with a search for lower electronic states, 2 runs (66 to 69 atoms): 34 to 63 s each on 16 vCPUs (AMD EPYC, Intel Xeon).", "rev-vdW-DF2 force constants of an adsorbate by finite differences in the DFT code (69 atoms): 248 s on 16 vCPUs (AMD EPYC)."]}